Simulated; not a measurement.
{"material": "amorphous SiO₂/largely crystalline HfO₂ with an oxide layer of 75% U and 25% Te", "family": "dipole layers between amorphous silica and largely crystalline hafnia", "design": {"dopant": "Te", "codopant": "U", "share": 75}, "added_cations_1e14_per_cm2": {"Te": 1.81, "U": 5.44}, "method": "Learned potentials made this structure. NEP89 quenched the two films, and PET-MAD relaxed them, and then, with every mass set to 25 u, melted the middle of the stack at 5000 K, held it at 3200 K for 4.5 ps, cooled it to 1400 K in 9 ps and then to 100 K, and relaxed it. r²SCAN at 500 eV (PAW, Γ point, dipole correction) then relaxed it for up to 12 steps, towards 0.12 eV/Å. Atoms tagged 0 stayed where the potentials put them, and those tagged 2 moved as one body. The undoped stacks' and crystalline oxides' values were calculated beforehand in the DFT code, with the same PAW files. A threshold shift is the vacuum step of a blank, which is the same stack with a layer of HfO₂, less this stack's.", "check_against_measurements": "This method missed its check: for six elements, differences between mean shifts were 0.32 V off, where 0.25 was allowed and predicting no change gives 0.44. That supports a large change's direction, and not its size. The other quantities are unchecked. No measured shift was compared for Te. No measured shift was compared for U.", "limits": "There is no silicon channel, gate metal or fixed charge, and the layer was put at the interface by hand. The potentials have no explicit long-range electrostatics. PET-MAD's energies favour large dipoles more than r²SCAN's do, so it probably exaggerates differences between layers. The slab's free faces can set its gap. The melt's height is fixed by an assumed volume for each oxide, which the added thickness mostly repeats.", "note": "This is one small glass. Its step scatters from glass to glass by 0.6 to 1.2 V, depending on the layer, so only the mean of many is a prediction. A state's shares are as the DFT code divides it among the atoms, and another division would give other shares.", "zero_of_the_shifts": "The blank only adds HfO₂ to HfO₂, which should shift nothing, yet its vacuum step lies 0.26 ± 0.05 V from that of the stack with no layer, for an unknown cause. So the zero of these shifts is unsure by about that much, and those from the blank were mostly more negative than the measured ones.", "threshold_shift_of_all_cells_V": {"mean": -0.305, "standard_error": 0.071, "cells": 121, "mean_from_the_stack_with_no_layer": -0.029}, "r2SCAN": {"vacuum_step_hafnia_less_silica_eV": -1.506, "slab_gap_eV": 1.419, "highest_filled_state_shares": {"O": 0.7, "Si": 0.02, "Hf": 0.01, "U": 0.05, "Te": 0.21}, "lowest_empty_state_shares": {"O": 0.09, "Si": 0.0, "Hf": 0.0, "U": 0.9, "Te": 0.0}, "threshold_shift_V": -0.102, "largest_force_left_eV_per_angstrom": 0.883, "dopants": {"Te": {"effective_coordination_number": 4.1, "oxygen_bond_angstrom": 2.002, "share_of_its_oxygens_on_Si": 0.6, "share_of_its_oxygens_on_Hf": 0.1}, "U": {"effective_coordination_number": 4.08, "oxygen_bond_angstrom": 1.973, "share_of_its_oxygens_on_Si": 0.04, "share_of_its_oxygens_on_Hf": 0.46}}, "Si_O_Si_bridges": 44, "oxygens_on_one_Si": 8, "O_O_bonds": 0}, "structure_from_the_learned_potentials": {"cell_angstrom": [10.5, 10.5, 30.0], "elements": "O O O Si O Si O Si O O O Si Si O Si O Si O O Si O O O Si Si O O O Si Si O Si O Si O Si O Si O Si O O Si O Si O O O O Si O O O O O O O O O O Si O Si O Si O O O O O Si O Hf Hf O Hf O O O O O O Hf O Hf Hf O Hf O Hf O O O O O Hf Hf Hf O O Hf O Hf O O O O Hf Hf O O O Hf O O O Hf O O Hf O O O Hf O O O O O O Hf O Hf O O O Hf O O Hf O O Hf O O O O O U O O O O U O O O Te O O U U O O O O U Te O O U O O O", "tags": "111010011010001111101001000000111001010101100100101101010011110010001110222112122122121111221112111212121121212122121122212221212111212212121221111111111111111111111111111111", "positions_angstrom": [[2.431, 5.935, 9.738], [5.99, 0.101, 11.642], [4.4, 0.477, 9.632], [3.048, 6.274, 8.314], [6.04, 6.173, 9.88], [3.704, 4.766, 5.849], [3.866, 1.414, 7.359], [4.506, 0.604, 11.245], [0.519, 1.75, 13.796], [5.513, 8.206, 5.234], [6.972, 4.85, 12.031], [8.765, 9.824, 6.167], [5.03, 0.634, 8.176], [2.208, 0.648, 5.41], [2.26, 9.175, 11.526], [8.118, 9.372, 10.914], [5.664, 7.379, 8.879], [10.139, 9.979, 9.663], [8.444, 1.416, 9.724], [8.962, 6.721, 6.358], [3.405, 4.82, 11.798], [8.94, 5.704, 7.638], [10.147, 10.12, 5.322], [2.32, 6.015, 11.335], [7.987, 1.631, 8.153], [7.657, 6.452, 5.388], [0.04, 3.918, 8.795], [5.44, 9.821, 7.285], [5.764, 9.775, 5.678], [8.961, 4.293, 8.434], [3.563, 10.017, 11.982], [6.58, 9.101, 11.272], [1.152, 1.45, 8.881], [3.611, 1.467, 5.759], [2.461, 5.691, 5.246], [8.037, 4.696, 13.246], [8.666, 0.412, 7.357], [9.022, 0.158, 10.595], [1.766, 6.825, 7.493], [1.03, 10.328, 8.961], [6.324, 6.992, 7.432], [7.958, 4.377, 9.694], [3.855, 3.526, 10.852], [6.371, 1.542, 8.226], [6.106, 6.777, 5.826], [0.547, 2.714, 11.099], [8.414, 3.063, 7.504], [5.112, 5.533, 5.423], [1.079, 9.753, 12.475], [1.471, 6.856, 5.884], [5.986, 8.668, 9.797], [10.084, 10.074, 14.59], [4.819, 0.511, 5.082], [2.67, 3.336, 9.736], [8.879, 8.308, 6.763], [4.032, 2.112, 11.672], [3.632, 4.993, 7.47], [3.628, 3.132, 5.436], [2.529, 7.576, 11.758], [1.913, 2.288, 16.175], [0.054, 0.291, 13.21], [6.427, 8.045, 12.477], [1.202, 9.896, 5.829], [1.726, 8.403, 5.349], [6.592, 4.787, 10.464], [1.096, 9.805, 7.433], [4.09, 7.516, 8.512], [7.354, 10.024, 5.35], [9.452, 0.647, 12.079], [5.334, 3.777, 10.231], [1.093, 2.908, 9.584], [10.402, 6.494, 5.616], [4.139, 9.402, 24.484], [9.396, 9.398, 24.496], [5.286, 0.649, 24.918], [3.091, 9.447, 20.758], [9.496, 4.115, 21.058], [0.36, 2.397, 23.099], [1.772, 7.659, 21.264], [5.612, 5.901, 23.099], [5.282, 4.152, 24.913], [6.952, 9.417, 19.242], [4.135, 5.899, 24.483], [8.142, 2.398, 22.913], [5.721, 7.606, 19.409], [1.477, 0.649, 23.381], [0.348, 4.376, 14.958], [10.288, 9.047, 16.299], [1.737, 4.114, 21.241], [8.372, 5.916, 20.795], [0.363, 9.399, 23.1], [8.137, 5.901, 22.912], [1.726, 0.658, 21.223], [9.749, 2.402, 19.158], [0.381, 4.337, 17.44], [1.472, 7.648, 23.377], [5.743, 4.214, 19.554], [3.072, 2.417, 20.756], [1.714, 2.37, 19.279], [2.846, 0.654, 24.856], [0.42, 0.602, 19.468], [0.039, 7.644, 24.911], [0.447, 7.63, 19.655], [5.282, 7.65, 24.914], [6.404, 9.445, 15.239], [4.464, 9.591, 19.068], [8.1, 0.65, 24.874], [3.148, 5.903, 20.733], [4.137, 2.399, 24.485], [5.305, 7.773, 17.322], [2.885, 5.896, 22.894], [4.264, 4.165, 20.982], [1.473, 4.147, 23.378], [2.891, 9.41, 22.896], [6.972, 4.147, 21.213], [5.617, 9.402, 23.104], [8.423, 2.376, 20.775], [6.988, 5.94, 19.302], [2.842, 4.151, 24.852], [9.394, 2.395, 24.495], [0.357, 5.896, 23.095], [6.963, 7.678, 21.198], [8.097, 7.65, 24.869], [6.727, 4.15, 23.395], [0.039, 4.146, 24.913], [4.053, 7.933, 15.102], [2.89, 2.397, 22.895], [5.686, 0.915, 17.18], [2.843, 7.651, 24.846], [6.99, 0.648, 21.217], [8.356, 9.365, 20.77], [9.761, 5.907, 19.317], [9.391, 5.896, 24.494], [4.263, 0.687, 20.983], [8.096, 4.149, 24.869], [8.146, 9.407, 22.913], [0.437, 4.141, 19.596], [0.043, 0.646, 24.916], [0.136, 0.361, 17.283], [6.732, 0.651, 23.398], [5.56, 1.581, 14.623], [5.616, 2.4, 23.105], [6.727, 7.65, 23.396], [9.499, 7.653, 21.127], [4.52, 5.836, 19.093], [8.679, 8.011, 16.043], [2.831, 5.879, 16.565], [0.573, 7.584, 17.543], [6.098, 2.829, 15.82], [1.738, 5.874, 19.358], [0.722, 7.444, 15.108], [6.446, 6.674, 15.026], [4.64, 4.433, 15.145], [5.703, 0.71, 19.332], [3.074, 10.115, 16.489], [7.012, 2.394, 19.282], [8.815, 2.296, 16.11], [7.719, 7.84, 14.178], [2.056, 9.522, 9.942], [6.123, 4.088, 17.265], [0.628, 5.925, 16.259], [4.74, 9.696, 15.989], [4.513, 2.457, 19.178], [9.705, 9.301, 19.213], [9.318, 3.829, 12.707], [9.514, 0.623, 20.969], [4.712, 6.183, 16.074], [0.71, 3.707, 12.759], [0.868, 5.511, 11.852], [1.71, 9.403, 19.341], [0.141, 2.258, 16.162], [8.633, 6.153, 13.699], [7.32, 3.912, 14.464], [4.258, 7.695, 20.812]]}, "structure_after_r2SCAN": {"cell_angstrom": [10.5, 10.5, 30.0], "elements": "O O O Si O Si O Si O O O Si Si O Si O Si O O Si O O O Si Si O O O Si Si O Si O Si O Si O Si O Si O O Si O Si O O O O Si O O O O O O O O O O Si O Si O Si O O O O O Si O Hf Hf O Hf O O O O O O Hf O Hf Hf O Hf O Hf O O O O O Hf Hf Hf O O Hf O Hf O O O O Hf Hf O O O Hf O O O Hf O O Hf O O O Hf O O O O O O Hf O Hf O O O Hf O O Hf O O Hf O O O O O U O O O O U O O O Te O O U U O O O O U Te O O U O O O", "tags": "111010011010001111101001000000111001010101100100101101010011110010001110222112122122121111221112111212121121212122121122212221212111212212121221111111111111111111111111111111", "positions_angstrom": [[2.426, 5.942, 9.731], [5.962, 0.067, 11.668], [4.403, 0.463, 9.634], [3.048, 6.274, 8.314], [5.997, 6.174, 9.853], [3.704, 4.766, 5.849], [3.866, 1.414, 7.359], [4.489, 0.598, 11.243], [0.384, 1.715, 13.847], [5.513, 8.206, 5.234], [6.866, 4.819, 11.942], [8.765, 9.824, 6.167], [5.03, 0.634, 8.176], [2.208, 0.648, 5.41], [2.216, 9.191, 11.55], [8.114, 9.392, 10.83], [5.655, 7.388, 8.86], [10.165, 10.052, 9.679], [8.437, 1.45, 9.725], [8.962, 6.721, 6.358], [3.433, 4.833, 11.762], [8.94, 5.704, 7.638], [10.147, 10.12, 5.322], [2.326, 6.016, 11.322], [7.987, 1.631, 8.153], [7.657, 6.452, 5.388], [0.04, 3.918, 8.795], [5.44, 9.821, 7.285], [5.764, 9.775, 5.678], [8.961, 4.293, 8.434], [3.527, 10.039, 12.002], [6.595, 9.105, 11.225], [1.2, 1.457, 8.774], [3.611, 1.467, 5.759], [2.461, 5.691, 5.246], [8.078, 4.685, 12.989], [8.666, 0.412, 7.357], [9.02, 0.196, 10.59], [1.766, 6.825, 7.493], [1.051, 10.348, 8.948], [6.324, 6.992, 7.432], [7.933, 4.384, 9.665], [3.843, 3.524, 10.819], [6.371, 1.542, 8.226], [6.106, 6.777, 5.826], [0.55, 2.571, 11.02], [8.414, 3.063, 7.504], [5.112, 5.533, 5.423], [1.037, 9.775, 12.501], [1.471, 6.856, 5.884], [5.975, 8.675, 9.775], [9.914, 9.985, 14.577], [4.819, 0.511, 5.082], [2.646, 3.347, 9.727], [8.879, 8.308, 6.763], [4.04, 2.119, 11.651], [3.632, 4.993, 7.47], [3.628, 3.132, 5.436], [2.485, 7.583, 11.759], [1.71, 2.738, 16.036], [-0.049, 0.246, 13.253], [6.507, 8.016, 12.412], [1.202, 9.896, 5.829], [1.726, 8.403, 5.349], [6.534, 4.766, 10.369], [1.096, 9.805, 7.433], [4.09, 7.516, 8.512], [7.354, 10.024, 5.35], [9.377, 0.63, 12.104], [5.291, 3.752, 10.121], [1.092, 2.878, 9.53], [10.402, 6.494, 5.616], [4.187, 9.722, 24.08], [9.444, 9.717, 24.092], [5.334, 0.969, 24.514], [3.08, 9.733, 20.377], [9.541, 4.432, 20.655], [0.408, 2.717, 22.696], [1.819, 7.953, 20.846], [5.659, 6.221, 22.695], [5.33, 4.472, 24.51], [6.913, 9.711, 18.848], [4.183, 6.218, 24.08], [8.19, 2.717, 22.509], [5.702, 7.895, 18.992], [1.525, 0.969, 22.978], [0.084, 4.436, 14.588], [9.977, 9.321, 16.489], [1.783, 4.462, 20.83], [8.394, 6.252, 20.4], [0.411, 9.719, 22.697], [8.185, 6.22, 22.509], [1.8, 1.014, 20.831], [9.782, 2.778, 18.719], [0.19, 4.781, 17.045], [1.52, 7.968, 22.974], [5.776, 4.514, 19.163], [3.122, 2.771, 20.389], [1.746, 2.728, 18.916], [2.894, 0.974, 24.453], [0.543, 1.047, 19.086], [0.087, 7.963, 24.508], [0.514, 7.895, 19.202], [5.33, 7.969, 24.511], [6.676, 9.539, 15.123], [4.404, 9.909, 18.736], [8.148, 0.969, 24.471], [3.176, 6.207, 20.334], [4.184, 2.718, 24.082], [5.245, 8.081, 16.967], [2.933, 6.215, 22.491], [4.32, 4.487, 20.607], [1.521, 4.467, 22.975], [2.939, 9.73, 22.492], [7.034, 4.45, 20.804], [5.665, 9.722, 22.701], [8.454, 2.702, 20.359], [6.985, 6.256, 18.931], [2.89, 4.47, 24.448], [9.442, 2.714, 24.092], [0.405, 6.216, 22.692], [7.01, 7.998, 20.799], [8.145, 7.97, 24.466], [6.775, 4.47, 22.991], [0.087, 4.466, 24.51], [4.214, 8.006, 14.687], [2.937, 2.717, 22.492], [5.71, 1.132, 16.882], [2.891, 7.971, 24.443], [7.032, 0.942, 20.815], [8.361, 9.635, 20.344], [9.767, 6.244, 18.937], [9.439, 6.215, 24.091], [4.313, 1.0, 20.638], [8.144, 4.468, 24.465], [8.194, 9.727, 22.51], [0.446, 4.51, 19.191], [0.091, 0.966, 24.512], [0.218, 0.692, 17.056], [6.779, 0.97, 22.995], [5.581, 1.686, 14.407], [5.664, 2.719, 22.702], [6.774, 7.97, 22.992], [9.573, 8.022, 20.7], [4.511, 6.116, 18.663], [8.976, 7.572, 15.803], [2.771, 6.016, 15.953], [0.78, 7.995, 17.037], [6.148, 2.994, 15.577], [1.764, 6.199, 18.93], [0.827, 7.33, 14.381], [6.537, 6.693, 14.868], [4.741, 4.515, 14.887], [5.685, 0.992, 19.006], [3.257, 10.396, 15.856], [7.029, 2.68, 18.905], [8.6, 2.358, 15.972], [7.858, 7.783, 13.995], [2.051, 9.548, 9.961], [6.116, 4.368, 16.972], [0.469, 6.197, 15.725], [4.917, 9.892, 15.511], [4.516, 2.752, 18.804], [9.509, 9.378, 18.536], [9.284, 3.784, 12.384], [9.535, 0.883, 20.428], [4.68, 6.349, 15.754], [0.667, 3.659, 12.632], [0.885, 5.463, 11.822], [1.601, 9.736, 19.027], [-0.047, 2.575, 15.971], [8.69, 6.151, 13.365], [7.422, 3.964, 14.284], [4.284, 7.99, 20.418]]}, "run_times": ["melt and quench of 2 cells with the learned potential PET-MAD, 64 runs (174 atoms): 2,227 to 6,177 s each on 4 vCPUs (AMD EPYC, Intel Xeon).", "r²SCAN relaxation, 127 runs (174 atoms): 573 to 6,241 s each on 16 vCPUs (AMD EPYC, Intel Xeon).", "HSE06 single point, 4 runs (174 atoms): 844 to 1,177 s each on 16 vCPUs (AMD EPYC)."]}